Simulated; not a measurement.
{"property": "formation energy and charge levels of a defect in a 2D semiconductor or insulator", "host": "monolayer SnS₂ (1T)", "formula": "SnS2", "defect": "Ga on a site of Sn beside O on a site of S", "symbol": "Ga_Sn–O_S", "series": ["Atoms on a site of Sn, beside O on a site of S, in monolayer SnS₂, with what is put in changing", "Monolayers with Ga on the site of a cation beside O on the site of an anion, with the host changing"], "method": "Plane-wave PAW DFT in our DFT code, on a free-standing monolayer that repeats only in its plane, with no symmetry and no vibrations. r²SCAN+rVV10 made 82 rough relaxations in a cell of 36 sites at one k-point, from different sites, remade bonds, random moves and net spins, and from the lowest neutral shapes among 120 relaxations in a learned potential. The search had no starts from the learned potential PET-MAD. In 3,051 other cases its starts gave a neutral form over 0.1 eV (4% of a typical gap) below the other first starts' in 1.0%, and such a form of another defect in 2.4%. That test covered only neutral states. r²SCAN+rVV10 relaxed the lowest few at each charge in the main cell of 108 sites at Γ, and HSE06, which has no dispersion here, relaxed the lowest few of those, and each charge's shape at the next. r²SCAN+rVV10 also tried HSE06's lowest. rev-vdW-DF2 relaxed only r²SCAN+rVV10's lowest, or failing that HSE06's. Each of these three functionals has its own lattice, which is held. Forces were brought under 0.025 eV/Å. The charges from −2 to +2 were tried. The screened hybrid is a single point on HSE06's structure. It is r²SCAN with a share of exact exchange that follows the sheet's calculated screening, from 13% at short range to 100% at long range. Spin–orbit coupling is only in the values that name it, which are single points with any moment along the normal. Each listed charge's lowest state in the main cell was tested by our DFT code's search for lower electronic states. A charged cell is corrected to a lone defect by our own form of the dielectric-slab correction (after Komsa and others, Phys. Rev. X 4, 031044), with r²SCAN+rVV10's static polarisabilities and the far atoms' potentials.", "lab_check_and_known_error": "This kind missed its lab check for levels, sites and ionisation energies, and passed it for the type of doping. The levels were measured by tunnelling in Mo and W dichalcogenides on substrates, while these sheets are free, and are themselves uncertain by 0.1 to 0.35 eV. With spin–orbit shifts added, HSE06's one-electron levels missed 21 measured depths by 0.30 eV on average (14% of the gap, against a mark of 10%), mostly by being shallower, and ordered 87% of clearly different pairs rightly. Its charge transition levels missed 12 by 0.29 eV (15%), the screened hybrid's by 0.27 (14%), and both ordered only 55% rightly. HSE06 had the measured type of doping in 24 of 26 cases, and the site, shape or spin in 10 of 14, some of them measured on thicker crystals, and two hosts' ionisation energies missed by 3% on average. Before doubtful measurements were set aside those were 25 of 29, 10 of 15 and, for three hosts, 6%. No formation energy was checked against a measurement. In r²SCAN+rVV10, and mostly in Mo and W dichalcogenides, a cell about twice as large moved formation energies and levels by 0.02 eV on average (under 1% of the mean energy or gap), though a shallow carrier's can move by 0.2. In that functional VASP repeated 49 formation energies to 0.02 eV on average (0.7% of their mean size), and 99 levels to under 0.01 eV (0.3% of the gap). In 59 cases from across this kind, a search with three times the starts found an HSE06 state that was over 0.1 eV lower (4% of a typical gap) at 10 of 195 charges, by up to 0.85 eV, though at none in a Mo or W dichalcogenide.", "definitions": "A defect counts as named while its guests stay near their sites and no other atom leaves its own by most of a bond. Other defects of the same atoms, such as swaps, weren't searched in full. Charge transition levels are thermodynamic, between the lowest shapes and spins found at each charge, and include the weakly screened energy of charging a sheet in vacuum. Of the band gaps, only the screened hybrid's and G₀W₀'s have that energy too, so a level just beyond another method's edge (a negative depth) can be inside a free sheet's gap. The screened hybrid's depths can be a few tenths of an eV too large, as its gap is mostly wider than G₀W₀'s and lacks spin–orbit coupling. A substrate or a dielectric would narrow the gap, and make donors and acceptors shallower. A carrier spreads over the cell if its mean weight on the outer half of the atoms is over 60% of that on all. A charge that is only such a carrier isn't counted, and a method that doesn't hold a charge has no value for its levels. A defect that is positive at mid-gap acts as a donor, and one that is negative as an acceptor, while a neutral one may still be a deep trap. There two charges are given where a level lies within 0.1 eV, and a neutral defect's spread carrier counts as given up. The screening length is 2π times the in-plane polarisability. One-electron levels are Kohn–Sham eigenvalues above that method's valence band, aligned by the far atoms with no charge correction. They're among the ten bands on either side of the last filled one, less those that spread over the cell. Without spin or spin–orbit coupling each holds two electrons. HSE06's solid reservoirs have r²SCAN+rVV10's cells, which are scaled to its own minimum unless they hold layers, chains or molecules. In a limit that is rich in one of the host's elements, the monolayer sets the other's, and no further compound is considered. A method in which the monolayer is unstable against its elements has no such limits. Heights count from the bent sheet, and nearest atoms are in Å from the defect's middle, with z along the normal. Moments are Hirshfeld's. A small v is a vacancy.", "notes": ["At the charge -2, r²SCAN+rVV10 didn't hold a further electron at the defect.", "In the screened hybrid the charge +2 isn't listed as stable, since it's the lowest only at Fermi levels where the perfect sheet itself traps carriers, or within 0.05 eV of those."], "host_values": {"lattice_constants_Å": {"HSE06": [3.66], "r²SCAN+rVV10": [3.655], "rev-vdW-DF2": [3.683]}, "bonds_in_HSE06_Å": {"Sn–S": [2.56]}, "band_gap_eV": {"HSE06": 2.52, "screened hybrid": 3.58, "r²SCAN+rVV10": 1.95, "rev-vdW-DF2": 1.48, "r²SCAN+rVV10 with spin–orbit coupling": 1.96, "G₀W₀ from r²SCAN, on HSE06's structure": 3.38}, "valence_band_from_the_vacuum_eV": {"HSE06": -7.44, "screened hybrid": -8.03, "r²SCAN+rVV10": -7.11, "rev-vdW-DF2": -6.95, "r²SCAN+rVV10 with spin–orbit coupling": -7.11}, "static_screening_length_in_r²SCAN+rVV10_Å": 46.2, "carriers_trapped_by_the_perfect_sheet": {"about": "In the same cells and methods, the sheet with no defect was searched for a pair of holes or of electrons that traps itself, from joined atoms and broken bonds, and in HSE06 for a single carrier, from a few distortions. A positive depth means that they are lower trapped than in the band, and a negative one that the state is metastable. No barrier to trapping was calculated, and none of this was checked against a measurement.", "states": [{"carriers": "two holes", "structure_in_HSE06": "Of the host's atoms, these have drawn together: S–S from 3.66 to 2.11 Å. Of the host's atoms, these have drawn apart: S–Sn from 2.56 to 3.73 Å and S–Sn from 2.56 to 3.74 Å. The sheet bends by 0.2 Å across the cell.", "transition": "(+2/0)", "above_the_valence_band_eV": {"HSE06": 0.08, "screened hybrid": 0.51, "r²SCAN+rVV10": -0.37}}]}, "formation_energy_eV_per_formula_unit": {"HSE06": -1.36, "r²SCAN+rVV10": -1.38, "rev-vdW-DF2": -1.11}}, "formation_energy_when_neutral_eV": {"from solid Ga (Cmce), O₂ gas, α-Sn and α-S": {"HSE06": -0.2, "r²SCAN+rVV10": -0.39, "rev-vdW-DF2": -0.48}, "on the two limits": "They are lower bounds, since a guest's own compounds with the host's elements may form first, which can raise them by several eV.", "Sn-rich, with Ga from solid Ga (Cmce) and O from O₂ gas": {"HSE06": -0.88, "r²SCAN+rVV10": -1.08, "rev-vdW-DF2": -1.04}, "S-rich, with Ga from solid Ga (Cmce) and O from O₂ gas": {"HSE06": -1.56, "r²SCAN+rVV10": -1.77, "rev-vdW-DF2": -1.59}}, "energy_to_part_it_into_its_two_neutral_defects_eV": {"HSE06": 0.06, "r²SCAN+rVV10": 0.05, "rev-vdW-DF2": 0.0}, "charge_with_the_Fermi_level_at_mid_gap": {"HSE06": "-1", "screened hybrid": "-1", "r²SCAN+rVV10": "-1", "rev-vdW-DF2": "-1"}, "charges_stable_within_the_gap": {"HSE06": [1, -1], "screened hybrid": [1, 0, -1]}, "charge_transition_levels": [{"transition": "(+2/+1)", "caution": "Some of these results are doubtful; see the notes after them.", "from_the_vacuum_eV": {"HSE06": -7.6, "screened hybrid": -7.66, "r²SCAN+rVV10": -7.61, "rev-vdW-DF2": -7.59, "r²SCAN+rVV10 with spin–orbit coupling": -7.61}, "above_the_valence_band_eV": {"HSE06": -0.16, "screened hybrid": 0.36, "r²SCAN+rVV10": -0.5, "rev-vdW-DF2": -0.65, "r²SCAN+rVV10 with spin–orbit coupling": -0.5}, "below_the_conduction_band_eV": {"HSE06": 2.68, "screened hybrid": 3.22, "r²SCAN+rVV10": 2.45, "rev-vdW-DF2": 2.13, "r²SCAN+rVV10 with spin–orbit coupling": 2.45}, "notes_on_the_results": {"caution": ["In HSE06 and the screened hybrid the perfect sheet's own level for trapped holes is deeper than this one or within 0.2 eV of it, so in this step the defect holds them little better, if at all. At the charge +1 the same atoms were 0.9 eV lower as another defect, in r²SCAN+rVV10's rough search, which isn't counted."]}}, {"transition": "(+1/0)", "caution": "Some of these results are doubtful; see the notes after them.", "from_the_vacuum_eV": {"HSE06": -6.44, "screened hybrid": -6.64, "r²SCAN+rVV10": -6.72, "rev-vdW-DF2": -6.58, "r²SCAN+rVV10 with spin–orbit coupling": -6.72}, "above_the_valence_band_eV": {"HSE06": 1.01, "screened hybrid": 1.38, "r²SCAN+rVV10": 0.39, "rev-vdW-DF2": 0.37, "r²SCAN+rVV10 with spin–orbit coupling": 0.39}, "below_the_conduction_band_eV": {"HSE06": 1.52, "screened hybrid": 2.2, "r²SCAN+rVV10": 1.56, "rev-vdW-DF2": 1.12, "r²SCAN+rVV10 with spin–orbit coupling": 1.56}, "notes_on_the_results": {"caution": ["At the charge +1 the same atoms were 0.9 eV lower as another defect, in r²SCAN+rVV10's rough search, which isn't counted. In HSE06 the charge 0 is never the lowest (negative U)."]}}, {"transition": "(0/-1)", "from_the_vacuum_eV": {"HSE06": -6.54, "screened hybrid": -6.58, "r²SCAN+rVV10": -6.49, "rev-vdW-DF2": -6.43, "r²SCAN+rVV10 with spin–orbit coupling": -6.49}, "above_the_valence_band_eV": {"HSE06": 0.9, "screened hybrid": 1.44, "r²SCAN+rVV10": 0.62, "rev-vdW-DF2": 0.51, "r²SCAN+rVV10 with spin–orbit coupling": 0.62}, "below_the_conduction_band_eV": {"HSE06": 1.62, "screened hybrid": 2.14, "r²SCAN+rVV10": 1.33, "rev-vdW-DF2": 0.97, "r²SCAN+rVV10 with spin–orbit coupling": 1.34}, "notes_on_the_results": {"caution": ["In HSE06 the charge 0 is never the lowest (negative U)."]}}, {"transition": "(+1/-1)", "caution": "Some of these results are doubtful; see the notes after them.", "from_the_vacuum_eV": {"HSE06": -6.49, "screened hybrid": -6.61, "r²SCAN+rVV10": -6.61, "rev-vdW-DF2": -6.51, "r²SCAN+rVV10 with spin–orbit coupling": -6.6}, "above_the_valence_band_eV": {"HSE06": 0.96, "screened hybrid": 1.41, "r²SCAN+rVV10": 0.51, "rev-vdW-DF2": 0.44, "r²SCAN+rVV10 with spin–orbit coupling": 0.51}, "below_the_conduction_band_eV": {"HSE06": 1.57, "screened hybrid": 2.17, "r²SCAN+rVV10": 1.45, "rev-vdW-DF2": 1.04, "r²SCAN+rVV10 with spin–orbit coupling": 1.45}, "notes_on_the_results": {"caution": ["At the charge +1 the same atoms were 0.9 eV lower as another defect, in r²SCAN+rVV10's rough search, which isn't counted."]}}], "agreement_of_the_methods": "HSE06, r²SCAN+rVV10 and rev-vdW-DF2 agree on the sign of the formation energy from the elements, and span 0.28 eV, or 58% of the largest. HSE06, screened hybrid, r²SCAN+rVV10 and rev-vdW-DF2 agree on its charge at mid-gap. From the vacuum, the 4 functionals' (+2/+1) levels span 0.07 eV, or 3% of HSE06's gap. From the vacuum, the 4 functionals' (+1/0) levels span 0.28 eV, or 11% of HSE06's gap. From the vacuum, the 4 functionals' (0/-1) levels span 0.15 eV, or 6% of HSE06's gap. From the vacuum, the 4 functionals' (+1/-1) levels span 0.12 eV, or 5% of HSE06's gap.", "states": [{"charge": 2, "method": "HSE06", "net_spin_μB": 1, "structure": "One S lies 0.20 Å along the normal and 1.36 Å sideways from a site of Sn, with 1 S at 2.07 Å, 1 Ga at 2.27 Å and 2 Sn at 2.92 Å. From it, that site's other neighbours are 3 S at 2.79, 3.47 and 3.75 Å. One Ga lies 0.57 Å along the normal and 0.86 Å sideways from a site of Sn, with 1 O at 1.85 Å, 3 S at 2.27 (×2) and 2.29 Å and 1 Sn at 3.03 Å. One O lies 0.57 Å inwards and 0.21 Å sideways from a site of S, with 1 Ga at 1.85 Å and 2 Sn at 2.18 and 2.20 Å. A site of S is empty, and around it Sn–Sn is 4.11 Å, against 3.66 Å in the perfect sheet. The sheet bends by 0.3 Å across the cell. The Ga and the O are 1.85 Å apart.", "largest_moments_μB": ["S 0.61", "S 0.27"], "Bader_charges_e": ["S -0.43", "Ga +1.51", "O -1.28"], "one_electron_levels_in_the_gap_eV": {"HSE06": ["1.77: down, empty, 91% on S, 8% on Sn"], "r²SCAN+rVV10 with spin–orbit coupling": ["1.05: empty", "1.77: empty"]}, "charge_correction_eV": 2.4, "nearest_atoms": ["S -0.58 -1.01 0.05", "Ga 1.21 0.30 0.52", "O 0.65 2.04 0.78", "S 0.35 -2.18 -1.38", "Sn -1.14 2.86 -0.17", "Sn 2.40 3.00 -0.15", "S 2.48 -1.19 1.68", "S 2.43 0.73 -1.36", "S -1.34 0.89 -1.86", "Sn -3.29 -0.15 -0.65", "Sn -1.38 -3.78 -0.44", "S 0.59 4.01 -1.61", "Sn 4.33 -0.22 0.09", "S -2.92 1.61 1.14", "S -3.10 -2.44 -1.75", "S 0.35 -4.38 1.32", "S -1.22 4.90 1.36", "S 2.37 5.00 1.38", "S 4.16 1.93 1.44", "S -4.79 -1.28 1.08", "Sn 2.40 -3.38 0.23", "S -3.10 -4.46 1.20"]}, {"charge": 1, "method": "HSE06", "net_spin_μB": 0, "structure": "One Ga lies 0.60 Å along the normal and 0.76 Å sideways from a site of Sn, with 1 O at 1.85 Å, 3 S at 2.28, 2.30 and 2.33 Å and 1 Sn at 3.06 Å. From it, that site's other neighbours are 2 S at 3.00 and 3.54 Å. One O lies 0.55 Å inwards and 0.23 Å sideways from a site of S, with 1 Ga at 1.85 Å and 2 Sn at 2.16 and 2.23 Å. The two sites are 2.56 Å apart. Of the host's atoms, these have drawn together: S–S from 3.59 to 2.10 Å. The sheet bends by 0.3 Å across the cell. The Ga and the O are 1.85 Å apart.", "Bader_charges_e": ["Ga +1.53", "O -1.28"], "one_electron_levels_in_the_gap_eV": {"HSE06": ["0.27: filled, 94% on S, 5% on Sn"], "r²SCAN+rVV10 with spin–orbit coupling": ["0.38 (×2): filled"]}, "charge_correction_eV": 0.61, "nearest_atoms": ["Ga 0.22 -0.89 0.57", "O -0.22 0.89 0.80", "S -1.52 -2.37 0.61", "S -0.61 -3.26 -1.07", "Sn 1.51 1.80 -0.12", "Sn -2.01 1.66 -0.28", "S 1.50 -0.49 -1.31", "S 1.63 -2.34 1.71", "S -2.19 -0.18 -1.92", "S -0.22 2.86 -1.63", "Sn 3.43 -1.40 0.12", "S -2.06 3.71 1.30", "S 1.51 3.82 1.39", "S -3.79 0.53 1.16", "S 3.31 0.75 1.46", "Sn 1.52 -4.55 0.30", "Sn -3.90 -1.32 -0.61"], "next_states_found": [{"higher_by_eV": {"HSE06": 0.81}, "net_spin_μB": 2, "structure": "One Ga lies 0.51 Å along the normal and 0.53 Å sideways from a site of Sn, with 1 O at 1.89 Å and 3 S at 2.31 (×2) and 2.33 Å. From it, that site's other neighbours are 2 S at 3.13 and 3.44 Å. One O lies 0.58 Å inwards and 0.09 Å sideways from a site of S, with 1 Ga at 1.89 Å and 2 Sn at 2.13 and 2.20 Å. Around a taken site of Sn, S–S has closed from 3.59 to 3.04 Å. The two sites are 2.56 Å apart. The sheet bends by 0.2 Å across the cell. The Ga and the O are 1.89 Å apart."}, {"higher_by_eV": {"HSE06": 0.82}, "net_spin_μB": 0, "structure": "One Ga lies 0.50 Å along the normal and 0.52 Å sideways from a site of Sn, with 1 O at 1.89 Å and 3 S at 2.30 (×2) and 2.32 Å. From it, that site's other neighbours are 2 S at 3.11 and 3.49 Å. One O lies 0.58 Å inwards and 0.09 Å sideways from a site of S, with 1 Ga at 1.89 Å and 2 Sn at 2.13 and 2.20 Å. Around a taken site of Sn, S–S has closed from 3.59 to 3.03 Å. The two sites are 2.56 Å apart. The sheet bends by 0.2 Å across the cell. The Ga and the O are 1.89 Å apart. Its moments are opposed (a broken-symmetry state), so this isn't a true gap between multiplets."}]}, {"charge": 0, "method": "HSE06", "net_spin_μB": 1, "structure": "One Ga lies 0.17 Å along the normal and 0.40 Å sideways from a site of Sn, with 1 O at 1.92 Å and 4 S at 2.45 (×2) and 2.46 (×2) Å. From it, that site's other neighbours are 1 S at 3.35 Å. One O lies 0.63 Å inwards and 0.09 Å sideways from a site of S, with 1 Ga at 1.92 Å and 2 Sn at 2.15 Å. The two sites are 2.56 Å apart. The Ga and the O are 1.92 Å apart.", "largest_moments_μB": ["S 0.74"], "Bader_charges_e": ["Ga +1.52", "O -1.28"], "one_electron_levels_in_the_gap_eV": {"HSE06": ["0.08: up, filled, 92% on S, 5% on Sn", "0.10: down, filled, 92% on S, 5% on Sn", "1.15: down, empty, 93% on S, 5% on Sn"], "r²SCAN+rVV10 with spin–orbit coupling": ["0.12 (×2): filled", "0.50: empty"]}, "nearest_atoms": ["Ga 0.00 -0.90 0.06", "O 0.00 0.90 0.72", "Sn 1.73 1.83 -0.14", "Sn -1.74 1.83 -0.15", "S 1.67 -2.26 1.26", "S -1.67 -2.27 1.26", "S -1.75 -0.30 -1.54", "S 1.75 -0.30 -1.54", "S 0.00 -3.74 -1.73", "S 0.00 2.99 -1.61", "S -3.54 0.81 1.36", "S 3.54 0.81 1.36", "S -1.78 3.91 1.36", "S 1.78 3.91 1.36", "Sn -3.59 -1.29 -0.10", "Sn 3.59 -1.29 -0.10", "Sn 1.82 -4.45 -0.04", "Sn -1.82 -4.45 -0.04"], "next_states_found": [{"higher_by_eV": {"HSE06": 0.01}, "net_spin_μB": 1, "structure": "One Ga lies 0.39 Å sideways from a site of Sn, with 1 O at 1.95 Å and 4 S at 2.38, 2.48 and 2.51 (×2) Å. From it, that site's other neighbours are 1 S at 2.73 Å. One O lies 0.71 Å inwards and 0.07 Å sideways from a site of S, with 1 Ga at 1.95 Å and 2 Sn at 2.14 Å. Around a taken site of Sn, S–S has closed from 3.59 to 3.11 Å. The two sites are 2.56 Å apart. The sheet bends by 0.1 Å across the cell. The Ga and the O are 1.95 Å apart."}, {"higher_by_eV": {"HSE06": 0.07}, "net_spin_μB": 1, "structure": "One Ga lies 0.31 Å along the normal and 0.40 Å sideways from a site of Sn, with 1 O at 2.04 Å and 4 S at 2.31, 2.36, 2.39 and 2.63 Å. From it, that site's other neighbours are 1 S at 3.40 Å. One O lies 0.83 Å inwards and 0.11 Å sideways from a site of S, with 1 Ga at 2.04 Å and 2 Sn at 2.10 and 2.12 Å. The two sites are 2.56 Å apart. The sheet bends by 0.2 Å across the cell. The Ga and the O are 2.04 Å apart."}]}, {"charge": -1, "method": "HSE06", "net_spin_μB": 0, "structure": "One Ga lies 0.05 Å along the normal and 0.16 Å sideways from a site of Sn, with 1 O at 2.06 Å and 5 S at 2.48 (×2), 2.51 (×2) and 2.61 Å. One O lies 0.75 Å inwards from a site of S, with 1 Ga at 2.06 Å and 2 Sn at 2.11 Å. The two sites are 2.56 Å apart. The Ga and the O are 2.06 Å apart.", "Bader_charges_e": ["Ga +1.53", "O -1.27"], "one_electron_levels_in_the_gap_eV": {"HSE06": ["0.11: filled, 92% on S, 7% on Sn", "0.16 (×2): filled, 92% on S, 6% on Sn"], "r²SCAN+rVV10 with spin–orbit coupling": ["0.04 (×2): filled", "0.12 (×2): filled", "0.19 (×2): filled", "0.22 (×2): filled"]}, "charge_correction_eV": 0.61, "nearest_atoms": ["Ga 0.00 -0.96 -0.17", "O 0.00 0.96 0.58", "Sn -1.71 1.93 -0.19", "Sn 1.71 1.94 -0.19", "S 1.73 -2.05 1.30", "S -1.73 -2.05 1.30", "S -1.82 -0.12 -1.62", "S 1.82 -0.12 -1.62", "S 0.00 -3.19 -1.53", "S 0.00 3.15 -1.65", "S -1.77 4.05 1.32", "S 1.77 4.05 1.32", "Sn 1.77 -4.20 -0.07", "S -3.55 0.99 1.34", "S 3.55 0.99 1.34", "Sn -1.77 -4.20 -0.07", "Sn 3.59 -1.12 -0.10", "Sn -3.59 -1.12 -0.10"]}], "lowest_neutral_shapes_of_the_search": [{"method": "r²SCAN+rVV10, roughly, in the small cell", "above_the_lowest_eV": 0.0, "net_spin_μB": 1, "structure": "One Ga lies 0.18 Å along the normal and 0.38 Å sideways from a site of Sn, with 1 O at 1.93 Å and 4 S at 2.45 (×3) and 2.48 Å. From it, that site's other neighbours are 1 S at 3.26 Å. One O lies 0.63 Å inwards and 0.08 Å sideways from a site of S, with 1 Ga at 1.93 Å and 2 Sn at 2.16 Å. The two sites are 2.57 Å apart. The Ga and the O are 1.94 Å apart."}, {"method": "r²SCAN+rVV10, roughly, in the small cell", "above_the_lowest_eV": 0.0, "net_spin_μB": 1, "structure": "One Ga lies 0.37 Å sideways from a site of Sn, with 1 O at 1.96 Å and 5 S at 2.38, 2.47, 2.52 (×2) and 2.72 Å. One O lies 0.70 Å inwards and 0.06 Å sideways from a site of S, with 1 Ga at 1.96 Å and 2 Sn at 2.15 Å. The two sites are 2.57 Å apart. The Ga and the O are 1.96 Å apart."}, {"method": "r²SCAN+rVV10, roughly, in the small cell", "above_the_lowest_eV": 0.01, "net_spin_μB": 1, "structure": "One Ga lies 0.10 Å along the normal and 0.38 Å sideways from a site of Sn, with 1 O at 1.94 Å and 4 S at 2.42, 2.47 (×2) and 2.51 Å. From it, that site's other neighbours are 1 S at 3.00 Å. One O lies 0.65 Å inwards and 0.07 Å sideways from a site of S, with 1 Ga at 1.94 Å and 2 Sn at 2.15 Å. The two sites are 2.57 Å apart. The Ga and the O are 1.94 Å apart."}, {"method": "r²SCAN+rVV10, roughly, in the small cell", "above_the_lowest_eV": 0.06, "net_spin_μB": 1, "structure": "One Ga lies 0.29 Å along the normal and 0.37 Å sideways from a site of Sn, with 1 O at 2.05 Å and 4 S at 2.32, 2.37, 2.41 and 2.58 Å. From it, that site's other neighbours are 1 S at 3.37 Å. One O lies 0.81 Å inwards and 0.10 Å sideways from a site of S, with 1 Ga at 2.05 Å and 2 Sn at 2.11 and 2.13 Å. The two sites are 2.57 Å apart. The Ga and the O are 2.06 Å apart."}], "run_times": ["r²SCAN+rVV10 single point in our DFT code (36 atoms): 12 s on 4 vCPUs (AMD EPYC).", "r²SCAN+rVV10 rough relaxations of the search, up to eight in turn, in our DFT code, 19 runs (36 atoms): 36 to 1,071 s each on 4 vCPUs (AMD EPYC 9755).", "relaxations with a learned potential, and not DFT (36 atoms): 7 s on one shared H100.", "r²SCAN+rVV10 single point in our DFT code, 6 runs (108 atoms): 35 to 183 s each on 16 vCPUs (AMD EPYC, AMD EPYC 9755).", "r²SCAN+rVV10 relaxation in our DFT code, 14 runs (108 atoms): 157 to 551 s each on 16 vCPUs (AMD EPYC 9755).", "HSE06 single point in our DFT code (108 atoms): 15 s on one H200.", "HSE06 relaxation in our DFT code, 15 runs (108 atoms): 14 to 46 s each on one H100.", "HSE06 search for a lower electronic state in our DFT code, 5 runs (108 atoms): 35 to 43 s each on one H100.", "r²SCAN+rVV10 search for a lower electronic state in our DFT code, 5 runs (108 atoms): 264 to 422 s each on 16 vCPUs (AMD EPYC 9755).", "screened hybrid single point in our DFT code (108 atoms): 28 s on one H200.", "screened hybrid single point with a search for a lower electronic state in our DFT code, 4 runs (108 atoms): 46 to 125 s each on one H100.", "rev-vdW-DF2 single point in our DFT code (108 atoms): 37 s on 16 vCPUs (AMD EPYC).", "rev-vdW-DF2 relaxation with a search for a lower electronic state in our DFT code, 4 runs (108 atoms): 154 to 519 s each on 16 vCPUs (AMD EPYC 9755).", "r²SCAN+rVV10 spin–orbit single point in our DFT code (108 atoms): 14 s on one H200.", "r²SCAN+rVV10 spin–orbit single point with a search for a lower electronic state in our DFT code, 4 runs (108 atoms): 12 to 49 s each on one H100."]}